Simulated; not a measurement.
{"formula": "Tl3Pb2NbS6", "space_group": "C2/m", "property": "spin–orbit splittings at the band edges", "method": {"name": "r²SCAN with spin–orbit coupling", "program": "dft", "known_error": "In our tests on 11 semiconductors with no atom heavier than tellurium, r²SCAN's split-off energies were typically 5% under the measured ones (in Carrier and Wei, arXiv:cond-mat/0403409), while its gaps are usually too narrow, and its spin splittings have had only one test against measurement (Sakano et al., arXiv:1205.3005)."}, "notes": ["The bands, and so the gap, were made self-consistent with spin–orbit coupling, with no atom moved.", "The crystal has an inversion, which with time reversal keeps every level twofold, so no band's spins are split.", "Coordinates of k are in the reciprocal axes of the conventional cell.", "The remaining notes are on the crystal's structure and ground state.", "Without spin–orbit coupling, a narrow gap in r²SCAN+rVV10 of a compound of Sb, Te, Hg or Tl can be too wide as well as too narrow."], "values": {"r²SCAN_gap_without_the_coupling_eV": 0.81, "r²SCAN_gap_with_the_coupling_eV": 0.73, "valence_top_at": "zone-boundary point k = (0, 0, 0.5)", "conduction_bottom_at": "zone-boundary point k = (0, 1, 0.5)", "valence_spin_splitting_meV": 0, "valence_spin_splitting_coefficient_α_eV_Å": 0, "conduction_spin_splitting_meV": 0, "conduction_spin_splitting_coefficient_α_eV_Å": 0}, "structure": {"cell": {"a": 7.081, "b": 12.083, "c": 7.451, "beta": 107.64}, "sites": [["Tl", "2a", 0, 0, 0], ["Tl", "4g", 0, 0.328, 0], ["Pb", "4h", 0, 0.166, 0.5], ["Nb", "2d", 0, 0.5, 0.5], ["S", "4i", 0.2826, 0, 0.7128], ["S", "8j", 0.2108, 0.3552, 0.6999]], "relaxed_in": "r²SCAN+rVV10", "starting_structure": "a calculated one from the Alexandria database"}, "ground_state": {"method": "r²SCAN+rVV10", "program": "dft", "energy_above_hull_meV_per_atom": 6, "magnetic_order": "none"}, "notes_on_the_results": {"notes": ["Without the coupling, neither edge is a threefold level that lies clear of the other bands, so no split-off energy is given."]}, "run_times": {"this_property": ["r²SCAN single point, 2 runs (12 atoms): 9 s (32 k-points) and 22 s (135 k-points) on 4 vCPUs (Intel Xeon).", "r²SCAN single point with band energies, 2 runs (12 atoms, 84 k-points): 14 s (bands at 34 k-points) and 18 s (bands at 151 k-points) on 16 vCPUs (Intel Xeon).", "r²SCAN single point with band energies (12 atoms, 84 k-points, bands at 10 k-points): 14 s on 4 vCPUs (Intel Xeon).", "r²SCAN+SOC single point with band energies (12 atoms, 60 k-points, with a search for the band edges over many further k-points): 40 s on 16 vCPUs (Intel Xeon).", "Together these used 22 vCPU-minutes."]}}